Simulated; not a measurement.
{"formula": "MnCrCl6", "space_group": "C2", "property": "lattice thermal conductivity", "of": {"temperature_K": 300}, "method": {"name": "harmonic phonons by finite displacements in r²SCAN+U+rVV10", "program": "Our DFT code for the forces and phonopy 4.13 for the interpolation, with our own scripts for the force constants and sums", "known_error": "In our tests of r²SCAN, 11 of 136 crystals with a measured structure had an imaginary mode, and in 7 crystals whose lowest mode was at 20i to 73i cm⁻¹, VASP's lay within 9 cm⁻¹ of it."}, "notes": ["Wavevectors q are in the reciprocal axes of the conventional cell. After ≡ comes the shortest equivalent one.", "The remaining notes are on the crystal's structure and ground state.", "In our tests on five chlorides and bromides, the gap in r²SCAN with a U was up to 1.5 eV too narrow.", "r²SCAN+U+rVV10 can choose the wrong magnetic order, or give one to a crystal that really has none."], "caution": "Some of these results are doubtful; see the notes after them.", "structure": {"cell": {"a": 5.949, "b": 10.573, "c": 6.039, "beta": 106.61}, "sites": [["Mn", "2a", 0, 0, 0], ["Cr", "2a", 0, 0.6681, 0], ["Cl", "4c", 0.221, 0.8247, 0.2327], ["Cl", "4c", 0.2429, 0.6554, 0.759], ["Cl", "4c", 0.2493, 0.5079, 0.2259]], "relaxed_in": "r²SCAN+U+rVV10 (U = 1.7 eV on Mn and 1 eV on Cr)", "starting_structure": "a calculated one from the Open Quantum Materials Database"}, "values": {"conductivity_W_per_m_K": null}, "ground_state": {"method": "r²SCAN+U+rVV10", "program": "our DFT code", "energy_above_hull_meV_per_atom": 13, "magnetic_order": "antiferromagnetic"}, "notes_on_the_results": {"notes": ["No conductivity was calculated, since the Boltzmann equation needs every phonon to be real.", "There are imaginary modes at 2 of the 6 wavevectors that were calculated. The lowest calculated mode is 48i cm⁻¹ at the zone-boundary point q = (1, 0, 0) ≡ (0, 1, 0). It has 79% of its kinetic energy on Cl and 20% on Cr. Cl moves furthest. So the crystal would distort at 0 K, unless zero-point motion prevents it. Heat can make such a structure stable, which harmonic phonons can't show."]}, "run_times": {"this_property": ["Our DFT code, r²SCAN+U+rVV10 single point, 116 runs (spin-polarised): from 17 s to 3.3 min (both of those: 16 atoms, 144 k-points) on 16 vCPUs, summing to 2.2 h.", "Our DFT code, PBEsol+U single point, 12 runs (16 atoms, spin-polarised): from 13 s (18 k-points, light settings) to 33 s (30 k-points) on 4 vCPUs (Intel Xeon), summing to 4.6 min.", "Our DFT code, PBEsol+U single point (16 atoms, 128 k-points, spin-polarised): 20 s on 16 vCPUs (Intel Xeon).", "Our DFT code, PBEsol+U search for the lowest filling of the orbitals, 2 runs (16 atoms, 9 k-points, spin-polarised, light settings): 11 s each on 4 vCPUs (Intel Xeon).", "Our DFT code, PBEsol+U relaxation, 3 runs (16 atoms, spin-polarised): from 14 s (60 k-points, 2 steps) to 46 s (60 k-points, 11 steps) on 16 vCPUs (Intel Xeon), summing to 82 s.", "Our DFT code, PBEsol+U single point with band energies, 2 runs (16 atoms, 120 k-points, spin-polarised): 24 s (bands at 33 k-points) and 61 s (bands at 118 k-points) on 16 vCPUs (Intel Xeon).", "Our DFT code, PBEsol+U DFPT permittivity and Born charges with their ground state (16 atoms, 120 k-points, further k-points of its own for the field's response, spin-polarised): 90 s on 16 vCPUs (Intel Xeon).", "phonopy, phonon spectrum and thermal properties from given force constants (8 atoms): 3 s on 4 vCPUs (AMD EPYC).", "phonopy, phonon density of states from given force constants (8 atoms): 2 s on 4 vCPUs (AMD EPYC).", "Together these used 37 vCPU-hours."]}}